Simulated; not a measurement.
{"formula": "Pt2SnSb", "space_group": "Pmma", "property": "relaxed structure and formation energy", "method": {"name": "r²SCAN", "program": "our DFT code", "known_error": "On compounds other than oxides and halides in our tests, it missed measured formation enthalpies by 0.06 eV per atom and volumes by 1.6% on average. Its competing phases and elements may have used any of our builds. Put on one zero, their energies agreed within 0.13 meV per atom in nine of ten, but about one magnetic run in fifty ended in another state."}, "notes": ["A learned potential took the relaxation's first steps, and DFT finished it. No distortion of lower symmetry was looked for, except any that an order of spins or orbitals brings, so the crystal may be unstable against one.", "The values with spin–orbit coupling rest on a further run, with no atom moved. All the others leave it out. In our tests on six compounds, our DFT code and VASP differed by 0.01 eV per atom on average in the coupling's effect on the formation energy.", "The hull is built from a list of measured and predicted phases of these elements, in the same method. Most of those were relaxed by a learned potential and then loosely by DFT, which in a few left the potential's cell as it was.", "In our tests the cohesive energies of 22 transition metals missed by 0.4 eV per atom on average, and a compound carries its elements' errors in proportion.", "The states at the Fermi level are averaged over about 0.1 eV.", "A label such as Pt1 counts that element's sites, in the structure's order.", "The formation energy is relative to fcc Pt, grey Sn and rhombohedral Sb.", "r²SCAN puts grey tin, the reference for Sn, about 0.1 eV per atom too far below white tin, the metal (against the real difference in Mehl et al., arXiv:2010.07168). So a metal's formation energy can be about 0.1 eV too high for each Sn atom, as our fit to measured intermetallics also finds, with a wide scatter. That changes its energy above the hull only where elemental Sn is a competing phase."], "values": {"formation_energy_eV_per_atom": -0.515, "energy_above_hull_meV_per_atom": 11, "cohesive_energy_eV_per_atom": 4.81, "band_gap_eV": 0.0, "states_at_fermi_level_per_eV_per_atom": 0.43, "unenhanced_sommerfeld_coefficient_mJ_per_K2_per_mol_of_atoms": 1.01, "density_g_per_cm3": 12.74, "volume_Å3_per_atom": 20.55, "magnetic_order": "none", "formation_energy_with_spin_orbit_eV_per_atom": -0.479, "band_gap_with_spin_orbit_eV": 0.0, "states_at_fermi_level_with_spin_orbit_per_eV_per_atom": 0.42, "dimensions_of_bonding": 3, "is_polar": false, "nearest_neighbours_Å": {"Pt–Pt": 2.75, "Pt–Sb": 2.75, "Pt–Sn": 2.76}, "neighbours": {"Pt1": "2 Pt at 2.75 Å, 4 Sb at 2.77 Å and 2 Sn at 2.78 Å", "Pt2": "2 Pt at 2.75 Å, 2 Sb at 2.75 Å and 4 Sn at 2.76 Å", "Sn": "6 Pt (4 at 2.76 and 2 at 2.78 Å)", "Sb": "6 Pt (2 at 2.75 and 4 at 2.77 Å)"}, "shortest_distances_of_other_pairs_Å": {"Sn–Sn": 3.63, "Sn–Sb": 3.65, "Sb–Sb": 3.67}, "lowest_mixture_of_other_formulas": [{"formula": "PtSb2", "space_group": "Pa-3", "share_of_atoms": 0.375, "formation_energy_eV_per_atom": -0.53, "structure_is_from": "the Materials Project"}, {"formula": "PtSn", "space_group": "P6_3/mmc", "share_of_atoms": 0.375, "formation_energy_eV_per_atom": -0.607, "structure_is_from": "the Materials Project"}, {"formula": "Pt3Sn", "space_group": "Pm-3m", "share_of_atoms": 0.25, "formation_energy_eV_per_atom": -0.393, "structure_is_from": "the Materials Project"}], "energy_above_that_mixture_meV_per_atom": 9}, "structure": {"cell": {"a": 5.496, "b": 4.154, "c": 7.201}, "sites": [["Pt", "2a", 0, 0, 0], ["Pt", "2d", 0, 0.5, 0.5], ["Sn", "2e", 0.25, 0, 0.3351], ["Sb", "2f", 0.25, 0.5, 0.831]], "relaxed_in": "r²SCAN", "before_relaxation": {"source": "a calculated one from the Open Quantum Materials Database", "space_group": "Pmma", "cell": {"a": 5.545, "b": 4.183, "c": 7.232}, "sites": [["Pt", "2a", 0, 0, 0], ["Pt", "2d", 0, 0.5, 0.5], ["Sn", "2e", 0.25, 0, 0.3349], ["Sb", "2f", 0.25, 0.5, 0.8322]]}}, "notes_on_the_results": {"notes": ["The crystal lies 11 meV per atom above another structure of this formula, one from OQMD in space group P-6m2. That structure has a formation energy of −0.526 eV per atom and 20.5 Å³ per atom, and is listed with 4 atoms in its primitive cell. On its own mesh of k-points, that structure's gap is zero in r²SCAN.", "No lower state came from starting with parallel spins."]}, "run_times": {"relaxation_and_ground_state": ["The learned potential PET-MAD, first guess at the structure, which DFT may not use (8 atoms): 16 s on 4 vCPUs (AMD EPYC).", "Our DFT code, r²SCAN single point, 5 runs (8 atoms): from 9 s (200 k-points, light settings) to 21 s (540 k-points) on 4 vCPUs (AMD EPYC), summing to 72 s.", "Our DFT code, r²SCAN relaxation, 2 runs (8 atoms, 5 steps): 10 s (224 k-points) and 13 s (540 k-points) on 16 vCPUs (AMD EPYC).", "Our DFT code, r²SCAN single point with band energies (8 atoms, 280 k-points, bands at 250 k-points): 11 s on 16 vCPUs (AMD EPYC).", "Our DFT code, r²SCAN single point with density of states (8 atoms, 120 k-points, 960-point k-mesh for the density of states): 19 s on 4 vCPUs (AMD EPYC).", "Our DFT code, r²SCAN+SOC single point with density of states (8 atoms, 120 k-points, 960-point k-mesh for the density of states): 35 s on 16 vCPUs (AMD EPYC).", "Together these used 26 vCPU-minutes."]}}